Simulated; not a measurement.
{"formula": "Ca2Ir2In3Ga", "space_group": "Cm", "property": "Mössbauer parameters", "of": {"nucleus": "193Ir"}, "method": {"name": "r²SCAN", "program": "dft", "known_error": "These runs use's own PAW data, which differ from the ground state's."}, "notes": ["Spin–orbit coupling is left out, which can move the gradients at and beside Ir and In. In our tests it moved some heavy elements' by next to nothing, and Bi's in Bi₂Se₃ by over half."], "structure": {"cell": {"a": 10.512, "b": 4.213, "c": 7.792, "beta": 90.77}, "sites": [["Ca", "2a", 0, 0, 0], ["Ca", "2a", 0.1322, 0, 0.5246], ["Ir", "2a", 0.2765, 0, 0.9885], ["Ir", "2a", 0.8431, 0, 0.5125], ["In", "2a", 0.4135, 0, 0.3022], ["In", "2a", 0.4241, 0, 0.7039], ["In", "2a", 0.708, 0, 0.2029], ["Ga", "2a", 0.7273, 0, 0.8094]], "relaxed_in": "r²SCAN", "starting_structure": "a calculated one from the Open Quantum Materials Database"}, "values": {"sites": {"Ir1": {"isomer_shift_mm_per_s": 0.44, "quadrupole_splitting_mm_per_s": 1.52, "Vzz_1e21_V_per_m2": 9.31, "asymmetry": 0.62, "Vzz_axis": "along a"}, "Ir2": {"isomer_shift_mm_per_s": 0.4, "quadrupole_splitting_mm_per_s": -1.38, "Vzz_1e21_V_per_m2": -8.24, "asymmetry": 0.72, "Vzz_axis": "at 35° to its shortest bond (to Ga)"}}, "mean_isomer_shift_mm_per_s": 0.42}, "ground_state": {"method": "r²SCAN", "program": "dft", "energy_above_hull_meV_per_atom": 28, "magnetic_order": "none"}, "notes_on_the_results": {"notes": ["The parameters are for atoms at rest. Velocities are for the γ ray of 73 keV. The splitting has the sign of eQVzz, for the ground level's tabulated quadrupole moment Q of +751 mb (Stone, IAEA, INDC(NDS)-0833, 2021). A site's number counts its element's sites in the structure's order.", "By Löwdin's projections in the DFT code, Ir1's d orbitals hold 8.26 electrons, and dxy + dx²−y² − (dxz + dyz)/2 − dz² is −0.13, with z along the axis of Vzz; Ir2's d orbitals hold 8.28 electrons, and dxy + dx²−y² − (dxz + dyz)/2 − dz² is +0.10, with z along the axis of Vzz. These counts move charge from anions to cations, so they compare only between sites with like neighbours, and to about 0.03 electron. A positive imbalance makes Vzz more positive, but uneven p orbitals, which aren't counted, often outweigh it.", "The isomer shift is against Ir metal, from the density at the nucleus by a straight line that is fitted to the measured shifts of 7 sites. So few sites make the known error itself unsure, and five of them are complex ions, which we calculated in salts of our own choice."]}, "run_times": {"this_property": ["r²SCAN single point with electric field gradients (8 atoms, 2,240 k-points): 64 s on 16 vCPUs (Intel Xeon).", "r²SCAN single point with electric field gradients on a coarser k-mesh as a check (8 atoms, 1,080 k-points): 2.3 min on 4 vCPUs (Intel Xeon).", "r²SCAN single point (8 atoms, 540 k-points): 26 s on 16 vCPUs (AMD EPYC).", "Together these used 33 vCPU-minutes."]}}